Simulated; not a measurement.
{"fragment": "SiBrCH3", "formula": "SiCH3Br", "face": "C54-TiSi₂(111)", "about": "Part of a network of reactions for the thermal atomic layer deposition of TiSi2 on itself. The slab was cut from the crystal at rev-vdW-DF2's lattice (a = 4.805, b = 8.267, c = 8.541 Å), and is 6.9 Å thick, with its lowest 42% of atoms held and Si outermost. In rev-vdW-DF2 it had the lowest surface energy of 26 endings of 9 low-index faces that aren't polar, each in its smallest cell, at chemical potentials midway between those of the film's equilibria with its two neighbouring solids. In rev-vdW-DF2's tests of this slab with Cl, CO and an adatom, a finer k-mesh than the energies' moved an energy of adsorption by up to 0.01 eV (1.1%), a wider cell (where the site was the same) by 0.006 eV (0.5%), and more held layers by 0.04 eV (3.5%), where the percentages are of those energies' mean size. The film is taken to be this form of the crystal, though it may grow in another, or be amorphous.", "method": "Plane-wave PAW DFT. rev-vdW-DF2 made the structures and vibrations, from starts that learned potentials proposed, and r²SCAN+rVV10, optB88-vdW and RPBE are single points on those structures. optB88-vdW is close kin to rev-vdW-DF2, so their agreement shows little, and RPBE has no dispersion, so it binds large fragments too weakly. A star marks what is adsorbed. Each fragment is alone in its cell on a clean face, where a film that grows is crowded and rough. Energies are electronic, with no zero-point energy unless they say so. The slab is Ti24Si48, with its lowest 30 atoms held, in a cell of 1.36 nm² by 22.5 Å, with a dipole correction. Its k-mesh is 2×2 shifted for structures and 3×3 for energies, which are extrapolated from a Gaussian smearing of 0.2 eV. Each energy had a search for lower electronic states. rev-vdW-DF2's also tested for a magnet, and the other methods have spin only where it found one. Free molecules and solids were relaxed in rev-vdW-DF2 too, in cells and meshes of their own, and each method has one cutoff for them and the slab. Atoms count as bonded within 1.22 times the sum of their covalent radii plus 0.1 Å, and hollows of different stacking aren't told apart. Wavenumbers are with the slab held still, so by the reduced mass the stretch of a bond to one of its atoms is too low, by up to about half where that atom is much the lighter.", "search": "The learned potential PET-MAD relaxed 112 starts, which were made by docking it at random sites. It then tried 64 changes to the lowest. Another learned potential relaxed 144 more starts. DFT relaxed 5 of the proposed structures.", "known_errors": ["Against 9 binding energies of H, O and small molecules on Ru, Rh and Ir, derived from measurements, the mean absolute error was 0.33 eV (29% of the mean size) in rev-vdW-DF2, 0.49 (43%) in r²SCAN+rVV10, 0.33 (29%) in optB88-vdW and 0.29 (25%) in RPBE. In rev-vdW-DF2, all of them were too strong. RPBE's error is mostly that of NH₃ and two alkanes, which it binds too weakly or not at all. In rev-vdW-DF2, 7 differences between them of over 0.2 eV (0.61 on average) were 25% off, and 100% had the right sign. So rev-vdW-DF2 missed our pass mark (0.2 eV and 25%, with differences under 50% off and 85% right in sign). Trends between faces are barely tested. No measured case had a halogen, a precursor or a large ligand, or was on Mo or a compound.", "A random 75 early fragments were searched again, about three times as hard and from another seed. In rev-vdW-DF2 that found a state over 0.1 eV lower (3% of a mean formation energy) in 6 of them, by at most 0.8 eV. The larger ones among them had had about 50 to 65 starts on PET-MAD, where later ones have 112."], "first_starts_that_became_something_else_on_PET-MAD": {"SiCH3* + Br*": 9}, "formation_energy_eV": {"reaction": "CH4(g) + SiH4(g) + HBr(g) → SiBrCH3* + 3 H2(g)", "rev-vdW-DF2": -1.19, "r²SCAN+rVV10": -1.17, "optB88-vdW": -1.16, "RPBE": -0.37, "range": "0.82 eV, 84% of their mean size (0.03 eV without RPBE)", "signs": "agree"}, "in_rev-vdW-DF2": {"bonded": "Si to 2 Si and 1 Ti", "bonds_to_the_slab_Å": {"Si5–Ti(s)": [2.53], "Si5–Si(s)": [2.55, 2.63]}, "own_bonds_Å": {"C1–H2": 1.1, "C1–H3": 1.1, "C1–H4": 1.1, "C1–Si5": 1.89, "Si5–Br6": 2.31}, "bader_charge_e": -0.16, "bader_charges_e": {"C1": -0.72, "H2": 0.03, "H3": 0.02, "H4": 0.03, "Si5": 1.1, "Br6": -0.64}, "work_function_eV": {"clean": 4.68, "with_it": 4.68}, "d_band_centre_of_the_bonded_atoms_when_clean_eV": 1.13, "largest_move_of_a_slab_atom_Å": 0.05, "wavenumbers_cm-1": "15 40 81 107 174 180 209 228 363 664 741 780 1221 1383 1388 2936 3016 3028", "poses_and_their_eV_above_it_on_the_structures_mesh": [["Si to 2 Si and 1 Ti", 0.0], ["Si to 1 Si and 1 Ti", 0.1]], "structure_Å": "C1 0.00 0.00 2.38; H2 1.00 -0.14 2.82; H3 -0.26 -0.89 1.79; H4 -0.72 0.12 3.20; Si5 0.00 1.57 1.33; Br6 0.54 3.12 2.94; Ti(s) -0.43 2.49 -0.99; Si(s) 1.50 0.95 -0.64; Si(s) -2.14 0.84 -0.02"}, "run_times": ["a search for a fragment's poses with the learned potential PET-MAD (78 atoms): 416 s on 16 vCPUs (AMD EPYC).", "relaxations with a learned potential, and not DFT (78 atoms): 22 s on one shared H100.", "rev-vdW-DF2 relaxation of a slab, 6 runs (72 to 78 atoms): 25 to 203 s each on 16 vCPUs (AMD EPYC, Intel Xeon).", "rev-vdW-DF2 single point on a slab, with a search for lower electronic states, 3 runs (72 to 78 atoms): 15 to 275 s each on 16 vCPUs (AMD EPYC).", "r²SCAN+rVV10 single point on a slab, with a search for lower electronic states, 2 runs (72 to 78 atoms): 68 to 159 s each on 16 vCPUs (AMD EPYC).", "optB88-vdW single point on a slab, with a search for lower electronic states, 2 runs (72 to 78 atoms): 23 to 67 s each on 16 vCPUs (AMD EPYC).", "RPBE single point on a slab, with a search for lower electronic states, 2 runs (72 to 78 atoms): 31 to 47 s each on 16 vCPUs (AMD EPYC).", "rev-vdW-DF2 force constants of an adsorbate by finite differences in the DFT code (78 atoms): 670 s on 16 vCPUs (AMD EPYC)."]}